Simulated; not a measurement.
{"formula": "AuAsS", "space_group": "Pca2_1", "property": "piezoelectric response", "method": {"name": "r²SCAN+rVV10, from the Berry phases and stresses of strained cells, the Born charges and the vibrations at Γ, at 0 K, with the response to a field in r²SCAN", "program": "dft", "known_error": "In our tests of r²SCAN on three crystals like wurtzite, d₃₃ was 2 to 20% from the measured one, and a soft crystal's coefficients, or those whose electrons' and atoms' parts largely cancel, can be much further off."}, "notes": ["The coefficients are the independent ones of one domain, in Voigt's notation, with x along a and y in the plane of a and b. e is for a held strain, and d for a free crystal. Both change sign in the inverted crystal.", "The values leave out spin–orbit coupling."], "caution": "Some of these results are doubtful; see the notes after them.", "structure": {"cell": {"a": 7.948, "b": 5.825, "c": 5.666}, "sites": [["Au", "4a", 0.0016, 0.2494, 0], ["As", "4a", 0.0988, 0.1393, 0.4011], ["S", "4a", 0.0871, 0.6406, 0.1033]], "relaxed_in": "r²SCAN+rVV10", "starting_structure": "a calculated one from the Alexandria database"}, "values": {"largest_longitudinal_e_C_per_m2": 0.32, "largest_longitudinal_d_pC_per_N": 3.5, "largest_shear_d_pC_per_N": 8.4, "size_of_hydrostatic_d_pC_per_N": 2.5, "largest_longitudinal_g_mV_m_per_N": 25.5, "largest_thickness_coupling_k2_percent": 0.4, "largest_shear_thickness_coupling_k2_percent": 0.6, "largest_clamped_film_e31f_C_per_m2": 0.19, "largest_harvesting_figure_GPa": 0.2, "e_C_per_m2": {"e15": -0.01, "e24": 0.12, "e31": -0.13, "e32": 0.12, "e33": 0.32}, "d_pC_per_N": {"d15": -0.8, "d24": 2.8, "d31": -7.2, "d32": 1.1, "d33": 3.5}, "elastic_constants_GPa": {"C11": 36.4, "C12": 23.2, "C13": 31.2, "C22": 179, "C23": 26.4, "C33": 145, "C44": 44.0, "C55": 8.4, "C66": 5.1}}, "ground_state": {"method": "r²SCAN+rVV10", "program": "dft", "energy_above_hull_meV_per_atom": 5, "magnetic_order": "none"}, "notes_on_the_results": {"notes": ["The longitudinal e is largest in size along c, at +0.32 C/m². Of that, +0.97 comes from the electrons with the atoms held, and −0.65 from the atoms' shifts.", "A plate's most nearly longitudinal thickness vibration has a coupling k² of up to 0.4%, with the plate's normal along c. Along it, the static permittivity with the cell held is 20.8, and the stiffness against stretching is 145 GPa. A shear thickness vibration's k² is up to 0.6%, with the normal along (x, y, z) = (0.69, 0.00, 0.72). Its motion is along (x, y, z) = (0.96, 0.00, −0.30), with an e of 0.11 C/m² in size and a stiffness at zero field of 15.7 GPa. The static permittivity along that normal is 15.1.", "In a film that its substrate holds in the plane, the transverse coefficient e₃₁,f, which is the charge on its faces for a stretch in the plane, is up to 0.19 C/m² in size, with the film's normal along c. With that normal, e₃₁,f is −0.19 C/m² for a stretch along (x, y, z) = (1.00, 0.00, 0.00), against +0.07 for one across that. Of the −0.19, −0.58 comes from the electrons with the atoms held, and +0.39 from the atoms' shifts, to which the vibration at 349 cm⁻¹ (78% S and 22% As, by kinetic energy) gives +0.19. The harvesting figure e₃₁,f²/ε is up to 0.20 GPa, with the normal along c, where the film's relative permittivity is 20.9.", "In size, the largest longitudinal d is 3.5 pC/N, along c. The largest voltage coefficient g of a plate with electrodes on its faces, which is d over the free crystal's permittivity, both along its normal, is 25.5 mV m/N, along (x, y, z) = (0.91, 0.00, 0.41). The largest shear coefficient of any cut is 8.4 pC/N in size, with the field along (x, y, z) = (0.57, 0.00, 0.82), and the shear in a plane that contains the field. The hydrostatic coefficient, which is the polarisation that an equal pressure on all sides gives, is 2.5 pC/N in size. For a field along the polar axis, in whichever sense gives the larger result, the least of the three principal strain coefficients is −3.5 pC/N.", "The electrons' and the atoms' parts largely cancel, so e and the figures that follow from it are rough.", "The remaining notes are on the crystal's structure and ground state.", "At its size, the gap in r²SCAN+rVV10 is typically 20 to 40% too narrow, by our tests, and can be under half the real one."]}, "run_times": {"this_property": ["r²SCAN+rVV10 finite-difference Γ-point phonons with their ground state (12 atoms, 96 k-points): 15 min on 4 vCPUs (Intel Xeon Platinum 8124M).", "r²SCAN DFPT permittivity and Born charges with their ground state (12 atoms, 96 k-points, further k-points of its own for the field's response): 5.2 min on 4 vCPUs (Intel Xeon Platinum 8488C).", "r²SCAN+rVV10 single point with Berry-phase polarisation, 7 runs (12 atoms, 384 k-points): 16 to 30 s each on 16 vCPUs (AMD EPYC), summing to 2.6 min.", "Together these used 2.0 vCPU-hours."]}}